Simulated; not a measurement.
{"formula": "MnF4", "space_group": "P2_1/c", "property": "altermagnetism and spin splitting", "method": {"name": "r²SCAN+U+rVV10 (U = 1.7 eV on Mn)", "program": "dft", "known_error": "Its classing of a given order agreed with a second analysis for all 137 antiferromagnets in our tests, so it is as sure as the calculated order and structure."}, "notes": ["The remaining notes are on the crystal's structure and ground state.", "In our tests on five chlorides and bromides, the gap in r²SCAN with a U was up to 1.5 eV too narrow. We have tested no fluoride, whose gap may be several eV too narrow.", "r²SCAN+U+rVV10 can choose the wrong magnetic order, or give one to a crystal that really has none."], "caution": "Some of these results are doubtful; see the notes after them.", "values": {"is_altermagnet": false, "largest_spin_moment_within_a_sphere_μB": 2.35, "best_other_order_less_best_altermagnet_meV_per_magnetic_atom": -0.2}, "structure": {"cell": {"a": 5.308, "b": 4.704, "c": 9.39, "beta": 93.54}, "sites": [["Mn", "4e", 0.1422, 0.0254, 0.3706], ["F", "4e", 0.0613, 0.207, 0.2003], ["F", "4e", 0.163, 0.6566, 0.0463], ["F", "4e", 0.2988, 0.1838, 0.9391], ["F", "4e", 0.402, 0.6344, 0.8087]], "relaxed_in": "r²SCAN+U+rVV10 (U = 1.7 eV on Mn)", "starting_structure": "a guess, made by putting other elements into another crystal's structure, and relaxing or resizing it with learned potentials"}, "ground_state": {"method": "r²SCAN+U+rVV10", "program": "dft", "energy_above_hull_meV_per_atom": 17, "magnetic_order": "antiferromagnetic"}, "notes_on_the_results": {"notes": ["In the calculated order, spins are parallel out to 2.95 Å, and opposed in all of the Mn–Mn pairs at 3.54 Å and in all at 4.39 Å. The real crystal's pattern can be another.", "It isn't an altermagnet, since a translation takes one spin's atoms to the other's, which makes the two spins' bands the same at every k-point. Of the orders that were searched, the best altermagnet lies within 0.5 meV per Mn of it, which is too close to rank. That compares the best order of each sort on the structure and k-points of the search's rougher runs, and so leaves out what each gains by relaxing.", "The remaining notes are on the crystal's structure and ground state.", "The crystal's relaxation moved far from the starting structure.", "The crystal lies 17 meV per atom above another structure of this formula, one from the Materials Project in space group I4_1/a."]}}